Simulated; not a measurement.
{"formula": "HfZrSbAs", "space_group": "P-3m1", "property": "Mössbauer parameters", "of": {"nucleus": "121Sb"}, "method": {"name": "r²SCAN", "program": "dft", "known_error": "In our tests its isomer shifts missed 16 measured ones by 0.5 mm/s on average, and its quadrupole couplings missed 83 measured ones of various elements, three of them Sb's, by 10% in the median."}, "notes": ["The parameters are for atoms at rest. Velocities are for the γ ray of 37.13 keV. The coupling is eQVzz, for the ground level's tabulated quadrupole moment Q of −543 mb (Stone, IAEA, INDC(NDS)-0833, 2021).", "The isomer shift is against InSb, from the density at the nucleus by a straight line that is fitted to the measured shifts of 16 sites. In our tests that line put InSb itself at +0.47 mm/s, and not at zero. How well it ranks similar crystals hasn't been tested.", "Spin–orbit coupling is left out, which can move the gradients at and beside Hf and Sb. In our tests it moved some heavy elements' by next to nothing, and Bi's in Bi₂Se₃ by over half."], "values": {"sites": {"Sb": {"isomer_shift_mm_per_s": 1.59, "quadrupole_coupling_mm_per_s": 1.42, "Vzz_1e21_V_per_m2": -3.25, "asymmetry": 0, "Vzz_axis": "along c"}}}, "structure": {"cell": {"a": 3.918, "c": 13.261}, "sites": [["Hf", "2d", "1/3", "2/3", 0.1066], ["Zr", "2d", "1/3", "2/3", 0.3917], ["Sb", "2d", "1/3", "2/3", 0.753], ["As", "1a", 0, 0, 0], ["As", "1b", 0, 0, 0.5]], "relaxed_in": "r²SCAN", "starting_structure": "a calculated one from the Open Quantum Materials Database"}, "ground_state": {"method": "r²SCAN", "program": "dft", "energy_above_hull_meV_per_atom": 0, "magnetic_order": "none"}, "notes_on_the_results": {"notes": ["By Löwdin's projections, Sb's valence shell holds 1.52 s and 3.75 p electrons, of which the p orbital along the axis of Vzz holds 1.29 electrons, and the two across it 1.23 each on average. These counts move charge from anions to cations, so they compare only between sites with like neighbours, and to about 0.03 electron. In our tests an imbalance of under 0.2 electron followed the gradient poorly. In a few test crystals an s electron was worth about −19 mm/s of shift, and a p electron +1."]}, "run_times": {"this_property": ["r²SCAN single point with electric field gradients, 2 runs (8 atoms): 11 s (1,280 k-points) and 16 s (3,024 k-points) on 16 vCPUs.", "r²SCAN single point (8 atoms, 676 k-points): 43 s on 4 vCPUs (Intel Xeon).", "Together these used 10 vCPU-minutes."]}}